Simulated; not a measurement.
{"material": "amorphous Al₇₀Zr₁₂Ba₁₁Si₇ oxide", "nominal_atomic_percent": {"Al": 27.56, "Ba": 4.33, "O": 60.63, "Si": 2.76, "Zr": 4.72}, "how_its_cells_were_made": "The learned potential PET-MAD-S 1.6 cooled 6 melts of about 102 atoms (starting temperature 3000 to 3900 K) at 65 to 86 K/ps, with its pressure corrected to DFT's, to 45% of their starting temperature, and then to 300 K in a few ps. VASP, in r²SCAN+rVV10 without spin, then relaxed each glass's atoms and volume at 0 K. Springs kept the hot anions from pairing. So fast a quench leaves more disorder than a real glass has, and the composition may really crystallise or unmix.", "cell": "Number 2 of 6. One cell's values scatter about the glass's.", "atoms_in_the_cell": {"Al": 28, "Ba": 5, "O": 61, "Si": 3, "Zr": 4}, "structure": {"method": "A learned potential's quench, last relaxed in r²SCAN+rVV10 by our DFT code.", "cubic_cell_side_angstrom": 11.125, "positions_angstrom": {"Al": [[10.7, 6.43, 4.41], [4.87, 10.18, 8.71], [4.75, 3.89, 5.71], [7.31, 6.76, 0.1], [4.99, 2.46, 8.89], [8.67, 10.46, 8.74], [8.43, 0.19, 5.98], [4.86, 6.88, 4.32], [2.05, 2.43, 9.92], [5.48, 9.85, 5.69], [8.94, 8.2, 6.33], [0.04, 10.37, 5.86], [6.06, 1.14, 4.68], [0.58, 7.62, 10.64], [2.13, 7.55, 3.01], [6.73, 8.17, 8.44], [1.5, 4.61, 6.39], [6.72, 9.67, 0.17], [0.42, 9.46, 3.11], [9.96, 3.77, 9.22], [2.26, 4.93, 3.89], [9.78, 5.56, 1.44], [6.82, 6.01, 6.42], [0.42, 7.25, 7.31], [10.96, 2.75, 0.4], [3.11, 3.06, 1.51], [9.54, 6.74, 9.56], [7.57, 3.53, 10.97]], "Ba": [[3.94, 5.8, 9.01], [2.5, 1.41, 4.86], [7.52, 3.95, 3.59], [7.72, 8.8, 3.34], [3.27, 10.56, 0.6]], "O": [[5.08, 8.51, 4.69], [10.7, 4.12, 1.42], [3.46, 7.19, 1.51], [7.6, 1.83, 5.51], [1.03, 3.04, 6.92], [4.89, 0.75, 8.94], [2.58, 3.44, 3.1], [7.03, 10.56, 5.15], [6.05, 6.66, 7.83], [6.5, 0.96, 2.99], [0.53, 7.81, 3.86], [5.61, 9.34, 7.35], [1.55, 5.93, 2.27], [0.73, 5.13, 4.83], [5.31, 2.8, 4.52], [9.52, 6.06, 3.13], [5.26, 9.01, 1.29], [5.99, 9.2, 9.74], [1.62, 6.01, 7.42], [3.04, 4.27, 5.57], [1.8, 2.39, 0.54], [10.4, 10.84, 8.94], [1.89, 6.51, 10.75], [1.66, 0.86, 9.26], [5.72, 6.72, 2.76], [3.5, 3.21, 9.41], [7.88, 0.47, 7.69], [3.42, 4.62, 0.72], [7.62, 8.26, 0.9], [10.25, 6.8, 0.15], [8.35, 10.28, 10.48], [10.99, 7.65, 8.99], [7.65, 7.3, 5.6], [10.18, 9.62, 2.03], [8.06, 5.23, 0.65], [6.79, 2.79, 1.2], [1.97, 9.15, 2.32], [3.14, 6.54, 4.09], [0.71, 10.66, 4.29], [0.81, 9.36, 10.73], [7.86, 7.13, 9.62], [9.43, 2.72, 7.95], [9.47, 9.66, 5.53], [8.36, 8.87, 7.88], [5.3, 3.19, 7.26], [6.63, 3.16, 9.47], [4.66, 0.24, 5.36], [1.29, 0.15, 6.91], [5.56, 6.58, 0.11], [10.13, 0.77, 6.19], [4.35, 1.8, 1.5], [3.23, 9.54, 9.06], [7.67, 4.48, 6.43], [0.73, 8.95, 6.93], [0.4, 3.09, 9.68], [10.24, 6.97, 6.11], [9.78, 5.33, 8.69], [9.21, 3.09, 10.64], [5.47, 5.52, 5.32], [10.61, 1.08, 0.73], [6.17, 0.19, 0.54]], "Si": [[2.54, 5.91, 0.98], [5.96, 1.42, 1.55], [5.1, 7.42, 1.42]], "Zr": [[1.37, 10.06, 8.62], [0.05, 1.57, 7.76], [10.2, 10.44, 0.23], [7.5, 2.75, 7.34]]}}, "density": {"method": "The volume that VASP's r²SCAN+rVV10 gave after the learned potential's quench.", "known_error": "It was 4% from the measured density (root mean square) in 45 oxide glasses and dense films.", "g_per_cm3": 3.46}, "thermal_conductivity": {"method": "Calculated by the harmonic theory of Allen and Feldman, in r²SCAN+rVV10 without spin, by our plane-wave PAW DFT code. That relaxed the cell's atoms again at its volume, to 0.003 eV/Å, and found its force constants by perturbation theory, at 500 eV and Γ. They were interpolated to 4×4×4 wavevectors, with the long-ranged forces of the Born charges. A mode's diffusivity sums its couplings to the others by the heat flux, and we gave that sum's delta function a Gaussian's standard deviation of 1.3 meV, which is four spacings of the lower half of the modes. The modes have Bose–Einstein statistics, and the structure is frozen at every temperature. Anharmonicity, the long free paths of sound waves, any electrons' heat and a film's interfaces are left out.", "known_error": "It usually reads low, and it failed its check on films. For about 55 bulk oxide glasses at room temperature, it gave a median 0.8 of the measured value, and 0.65 to 1.1 for eight in ten. About a quarter of those were measured as diffusivities, which we multiplied by our own heat capacities. For 19 oxide and nitride films the median was 0.8 too, but that range was 0.5 to 1.6, and it predicted the changes between one laboratory's films no better than assuming none. In–Zn and In–Ga–Zn oxides read 0.45 to 0.75, and no oxide of Hf or Zr could be checked. Other temperatures are nearly unchecked, and the cold values can be much lower still, as Si₃N₄'s was at 100 K.", "at_300_k_w_per_m_k": 0.883, "along_x_y_and_z_at_300_k_w_per_m_k": [0.855, 0.925, 0.869], "by_temperature_w_per_m_k": {"100 K": 0.396, "150 K": 0.583, "200 K": 0.717, "250 K": 0.813, "300 K": 0.883, "400 K": 0.973, "500 K": 1.03, "600 K": 1.06}}, "dielectric_response": {"method": "Perturbation theory in r²SCAN+rVV10 by our DFT code, on a shifted 2×2×2 mesh, with the ions' part from the harmonic modes at Γ. One soft mode can dominate that part in a cell.", "known_error": "These weren't themselves checked against measurements. In 356 oxide cells both constants were a median 2% above those of a method in VASP, whose static constant erred by about 25% against measured oxides. That one was 1.6 to 1.8 times too high for five of nine films with much La or Zr, and only 0.4 to 0.6 of the four highest measured constants, those of Nb₂O₅, SrTa₂O₆, LaLuO₃ and a bismuth borate.", "electronic_dielectric_constant": 2.82, "static_dielectric_constant": 8.68, "mean_born_charges_e": {"Al": 2.67, "Ba": 2.67, "O": -1.88, "Si": 3.1, "Zr": 4.25}}, "run_times": ["r²SCAN+rVV10 relaxation, perturbation theory with a field and Allen–Feldman sums in our DFT code (101 atoms): 429 s on 16 vCPUs (AMD EPYC)."]}